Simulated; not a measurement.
{"formula": "CoF2", "space_group": "P4_2/mnm", "property": "the elastic constants, and the bulk, shear and Young's moduli, in a hybrid", "method": {"name": "small strains in a hybrid, starting from the crystal as relaxed in HSEsol", "program": "dft", "run_in": "HSEsol", "as_run": ["The DFT code strained the relaxed crystal in HSEsol. Its stresses aren't corrected for its coarse k-mesh, since r²SCAN may not hold this insulator's state."], "in_general": "The crystal is strained slightly along each independent direction, in the hybrid that relaxed it and its own magnetic order. Each cell's atoms are relaxed on a coarse k-mesh, and r²SCAN's change of stress on a fine one corrects for that, except in a magnetic or correlated insulator, or where a strain nearly closes r²SCAN's gap. The moduli are Hill's means at 0 K. The DFT code relaxes the crystal and each strained cell's atoms, and gives the stresses. Our own scripts combine them and fit the constants."}, "caution": "Some of these results are doubtful; see the notes after them.", "structure": {"cell": {"a": 4.649, "c": 3.15}, "sites": [["Co", "2a", 0, 0, 0], ["F", "4f", 0.3039, 0.3039, 0]], "relaxed_in": "HSEsol", "starting_structure": "a measured one from the Crystallography Open Database"}, "values": {"bulk_modulus_in_GPa": 121, "shear_modulus_in_GPa": 35, "Young's_modulus_in_GPa": 96}, "notes_on_the_results": {"notes": ["The DFT code strained the relaxed crystal in HSEsol. Its stresses aren't corrected for its coarse k-mesh, since r²SCAN may not hold this insulator's state.", "Elastic constants in GPa (atoms relaxed under strains of about 1%, x along a and y in the plane of a and b): C₁₁ = 131, C₁₂ = 116, C₁₃ = 97.3, C₃₃ = 217, C₄₄ = 40.8, C₆₆ = 95.2.", "A polycrystal, by Hill's mean: bulk modulus 121 GPa, shear modulus 35.0 GPa, Young's modulus 95.9 GPa, Poisson's ratio 0.37. The crystal is so anisotropic that the mean is only a rough guide, since Reuss's and Voigt's bounds put the shear modulus between 23.5 and 46.6 GPa."]}, "run_times": {"this_calculation": ["HSEsol relaxation in a fixed cell for the elastic constants, 5 runs (6 atoms, 64 k-points, spin-polarised): from 47 s (5 steps) to 4.8 min (4 steps) on 16 vCPUs, summing to 15 min."]}}